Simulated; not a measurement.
{"formula": "NiTa2O6", "space_group": "P4_2/mnm", "property": "the gap and the moments in a hybrid functional", "method": {"name": "a hybrid functional, starting from the crystal as relaxed in r²SCAN+U (U = 2.4 eV on Ni)", "program": "dft", "settings": {"hybrid": "B3LYP"}, "run_in": "B3LYP", "as_run": ["The DFT code calculated the crystal as relaxed in r²SCAN+U, with no atom moved and in its magnetic order, in B3LYP, which has 20% exact exchange at every range, with parameters fitted to molecules."], "in_general": "Bands and any moments are made self-consistent in the hybrid from the ground state's magnetic order, with atoms held and without spin–orbit coupling. The less a crystal screens, the more exact exchange it needs. In our tests against 125 nonmagnetic solids' measured gaps, HSE06 was mostly nearer where PBE0 gave under 5 eV, which averaged 0.5 too wide. PBE0 was nearer above. Beyond 6.5 eV both fell short. The DFT code gives the levels and the moments, and our own scripts find the band edges among them."}, "notes": ["The DFT code calculated the crystal as relaxed in r²SCAN+U, with no atom moved and in its magnetic order, in B3LYP, which has 20% exact exchange at every range, with parameters fitted to molecules."], "values": {"band_gap_by_B3LYP_in_eV": 4.67}, "structure": {"cell": {"a": 4.73, "c": 9.114}, "sites": [["Ni", "2a", 0, 0, 0], ["Ta", "4e", 0, 0, 0.3314], ["O", "4f", 0.31, 0.31, 0], ["O", "8j", 0.2971, 0.2971, 0.3255]], "relaxed_in": "r²SCAN+U (U = 2.4 eV on Ni)", "starting_structure": "a measured one from the Crystallography Open Database"}, "notes_on_the_results": {"notes": ["Band gap (B3LYP): 4.67 eV, indirect. The least direct gap is 4.80 eV. That is in the zone of the magnetic cell, which is twice as large as the crystal's primitive cell and folds its bands. r²SCAN+U's own gap is 3.37 eV, and its least direct gap is 3.47 eV.", "Moments in B3LYP: Ni 1.69 (1.71 before) μB, with a net moment of 0.00 μB per formula unit."]}, "run_times": {"this_calculation": ["B3LYP single point with band energies (36 atoms, 12 k-points, bands at 6 k-points, spin-polarised): 9.2 min on 16 vCPUs (Intel Xeon)."]}}